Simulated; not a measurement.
{"formula": "Cs2KCrH6", "space_group": "Fm-3m", "property": "magnetic ground state among collinear orders", "method": {"name": "r²SCAN", "program": "dft", "known_error": "On insulators without a U in our tests, it told rightly whether a magnet has a net moment or is an antiferromagnet in 124 of 135, missed measured ordered moments by 0.4 μB on average, and gave an order to 9 of 22 that really have none. Its competing phases and elements may have used any of our builds. Put on one zero, their energies agreed within 0.13 meV per atom in nine of ten, but about one magnetic run in fifty ended in another state."}, "notes": ["The moments are spins alone, and a site's is that within a sphere whose radius is about 0.4 of its atom's shortest bond."], "caution": "Some of these results are doubtful; see the notes after them.", "values": {"magnetic_order": "antiferromagnetic", "kind_of_order_is_decided_in_this_method": true, "net_moment_μB_per_formula_unit": 0.0, "site_moments_μB": {"Cr": [2.21, -2.21]}, "list_of_orders": [{"order": "the ground state's order (spins opposed in half of the Cr–Cr pairs at 6.31 Å)", "energy_meV_per_magnetic_atom": -0.8}, {"order": "spins opposed in 2/3 of the Cr–Cr pairs at 6.31 Å", "energy_meV_per_magnetic_atom": -0.5}, {"order": "parallel spins", "energy_meV_per_magnetic_atom": 0}, {"order": "no moments", "energy_meV_per_magnetic_atom": 3080}]}, "structure": {"cell": {"a": 8.924}, "sites": [["Cs", "8c", 0.25, 0.25, 0.25], ["K", "4a", 0, 0, 0], ["Cr", "4b", 0.5, 0.5, 0.5], ["H", "24e", 0.3023, 0, 0]], "relaxed_in": "r²SCAN", "starting_structure": "a calculated one from the Alexandria database"}, "ground_state": {"method": "r²SCAN", "program": "dft", "energy_above_hull_meV_per_atom": 0}, "notes_on_the_results": {"notes": ["By their coarse meshes of k-points, the list's energies can be several meV off.", "The lowest orders that were compared lie within 1 meV per magnetic atom of each other, so in this method the crystal would order only below about 10 K, if at all, unless other pairs of spins couple more strongly.", "Spins are opposed in half of the Cr–Cr pairs at 6.31 Å and in all at 8.92 Å. The spins form alternating (111) layers, 5.2 Å apart. With its spins parallel, the net moment is 3.00 μB per formula unit, which counts the spin outside the spheres too.", "This is the lowest state found from four collinear starts. The list's distances and energies, per Cr, are from rougher runs with fewer k-points, on the structure relaxed from parallel spins. With the full k-points, and relaxed only where that promised a gain, this state lies 0.8 meV per Cr below parallel spins. Relaxing this order promised next to no gain, so its structure is the one to which the parallel start relaxed. In the list, the state at +3080 is a metal.", "Without a U, the gap in r²SCAN of a compound with moments on an open d shell can be several times too narrow."]}}